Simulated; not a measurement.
{"formula": "MgZn3O4", "space_group": "Pmn2_1", "property": "doping limits", "method": {"name": "r²SCAN supercells of the charged native defects, at one k-point, corrected for their size, and set against HSE06's band edges", "program": "VASP 6.6.1, with our DFT code for the band edges and the permittivity, and pydefect 0.10.1 for the correction", "known_error": "Where two crystals' limits differed by 0.75 eV or more, the one with the lower value had reached the higher measured carrier density in 26 of 26 p-type pairs, mostly against three oxides, and 36 of 47 n-type ones, and in wide gaps the limits can be too hopeful by 0.7 eV or more."}, "notes": ["The limits are from vacancies of Mg, Zn and O; interstitial Mg, Zn and O; the antisites O on Mg, O on Zn, Mg on O and Zn on O. Net charges are in brackets, with any spin. With its electrons paired, each is taken at its usual charges, or, if it has none, at growing charges of both signs, up to one that is too great for it, and beyond 4 only as far as its ions' full charges lead. Unpaired electrons are tried where one of those states has a level for them. A listed state needn't be the defect's stable one anywhere in the gap, and at a high charge may include carriers that the host traps beside it. The supercell has 64 atoms, and its images lie 10.0 Å apart. There, at one mean-value k-point, away from Γ, VASP relaxed 91 defect structures with PBEsol, and then, with r²SCAN, each defect's best at each charge that it held. A relaxation stops, often at its first step in the second functional, once it is predicted to gain under 4 meV more in the first or 8 meV in the second, and that gain is counted. One that runs out of steps may have up to 50 meV left. The size correction (after Kumagai and Oba) uses a static permittivity of 7.6 to 8.5 by axis.", "A limit is the Fermi level at which the first of these native defects costs nothing, and says nothing of whether a dopant dissolves or is shallow.", "The remaining notes are on the crystal's structure and ground state.", "The gap of an oxide of Zn, Cd, In or tetravalent Sn in r²SCAN is often half the real one."], "caution": "Some of these results are doubtful; see the notes after them.", "values": {"host_band_gap_eV": 3.2, "p_type_limit_above_valence_band_eV": 0.21, "n_type_limit_below_conduction_band_eV": -1.46, "growth_for_these_limits": "the best for each doping"}, "structure": {"cell": {"a": 6.486, "b": 5.617, "c": 5.187}, "sites": [["Mg", "2a", 0, 0.1659, 0], ["Zn", "2a", 0, 0.8307, 0.4997], ["Zn", "4b", 0.2499, 0.3342, 0.5], ["O", "2a", 0, 0.1657, 0.6195], ["O", "2a", 0, 0.8339, 0.1175], ["O", "4b", 0.2487, 0.3326, 0.1178]], "relaxed_in": "r²SCAN", "starting_structure": "a calculated one from the Alexandria database"}, "ground_state": {"method": "r²SCAN", "program": "our DFT code", "energy_above_hull_meV_per_atom": 24, "magnetic_order": "none"}, "notes_on_the_results": {"notes": ["Aligned by the mean electrostatic potential, HSE06's valence-band top lies 0.92 eV below r²SCAN's, and its conduction-band bottom 0.34 eV above r²SCAN's, whose gap is 1.95 eV with the supercell's settings. The chemical potentials are bounded by the crystal's competing phases, calculated in our DFT code with r²SCAN at 0 K, and by O₂ at 1000 K and 1 bar, with free energies from CODATA and the NIST-JANAF tables. Any lower form of its own formula is ignored. These energies put the crystal 24 meV per atom above its competing phases of other formulas, which is within the functional's error, so it is taken as level with them, which narrows the chemical potentials' range or fixes them.", "p-type limit: 0.21 eV, counted from the valence-band top into the gap. With the Fermi level there, the O vacancy (2+) costs nothing. This is with chemical potentials, counted from the elements at 0 K, of −4.85 eV for Mg, −2.17 eV for Zn and −1.10 eV for O, in equilibrium with O₂ gas at 1000 K and 1 bar, solid MgO from the Materials Project and solid ZnO from the Materials Project.", "In that growth, with the Fermi level at the valence-band top, the formation energies, in the order in which the donors would pin it, are −0.43 eV for the O vacancy (2+), 0.10 eV for interstitial Mg (2+), 0.10 eV for interstitial Zn (2+), 0.79 eV for Zn on O (4+), 1.21 eV for Mg on O (4+), 1.54 eV for Zn on O (3+, spin 1/2), 2.39 eV for Mg on O (3+, spin 1/2), 1.91 eV for Zn on O (2+), 3.41 eV for Mg on O (2+), 4.57 eV for O on Mg (2+), 4.81 eV for O on Mg (+, spin 1/2) and 4.99 eV for O on Zn (+, spin 1/2). Around the O vacancy (2+), its nearest Mg (at first 1.97 Å away) moves about 0.75 Å outwards, and its 3 nearest Zn (at first 1.98 Å away) move about 0.45 Å outwards.", "n-type limit: −1.46 eV, counted from the conduction-band bottom into the gap, and so inside the band. Only with the Fermi level there would the Mg vacancy (2−) cost nothing. This is with chemical potentials, counted from the elements at 0 K, of −2.67 eV for Mg, 0.00 eV for Zn and −3.27 eV for O, in equilibrium with elemental Zn, solid MgO from the Materials Project and solid ZnO from the Materials Project.", "In that growth, with the Fermi level at the conduction-band bottom, the formation energies, in the order in which the acceptors would pin it, are 2.92 eV for the Mg vacancy (2−), 3.16 eV for the Zn vacancy (2−), 8.37 eV for O on Mg (4−), 4.42 eV for interstitial O (2−), 8.90 eV for O on Zn (4−), 8.08 eV for O on Mg (3−, spin 1/2), 8.34 eV for O on Zn (3−, spin 1/2), 7.52 eV for O on Mg (2−), 7.56 eV for O on Zn (2−), 7.57 eV for Zn on O (2−), 4.84 eV for interstitial O (−, spin 1/2), 5.17 eV for the Mg vacancy (−, spin 1/2), 5.46 eV for the Zn vacancy (−, spin 1/2), 6.44 eV for Zn on O (−, spin 1/2), 8.23 eV for O on Mg (−, spin 1/2) and 8.37 eV for O on Zn (−, spin 1/2). Where a defect costs more at a greater charge, by these energies it never takes that charge with the Fermi level in the gap. Around the Mg vacancy (2−), its 4 nearest O (at first 1.97 Å away) move by 0.2 to 0.6 Å outwards.", "HSE06 often falls short in a gap this wide. DD-RSH-CAM, a hybrid whose exact exchange follows the crystal's screening in r²SCAN, puts the band edges 4.9 eV apart, by our DFT code and without spin–orbit coupling. In oxides that is often 0.5 eV or more too wide. With its edges in place of HSE06's, the same defects would give a p-type limit of 1.59 eV and an n-type limit of −1.15 eV. In our tests on four oxides and nitrides, published n-type limits lay within about 0.2 eV of DD-RSH-CAM's, and three p-type ones between the two hybrids'.", "O on Mg (4+), O on Mg (3+) and O on Zn (2+) are left out, since each doesn't hold that charge here, and takes electrons from the valence band or from distant atoms. Mg on O (2−), Mg on O (−), Zn on O (4−) and Zn on O (3−) are left out, since each doesn't hold that charge here, and gives electrons to the conduction band or to distant atoms. Whether a defect holds a charge was tested only in PBEsol or r²SCAN, so a state that is left out might be held with the Fermi level between r²SCAN's band edge and HSE06's. Both limits lie beyond r²SCAN's own band edges, so such a state could pin the Fermi level sooner. A hole or an electron in a wide orbital that is made of a band's own states is taken to move with that band's edge from r²SCAN to HSE06. The formation energies above include that change, which is 0.92 eV for the Mg vacancy (−, spin 1/2), 0.92 eV for the Zn vacancy (−, spin 1/2), 0.67 eV for Zn on O (2−) and 0.67 eV for Zn on O (−, spin 1/2). Far inside a band, a charge state that wasn't calculated can form first. So may one that the defect doesn't hold at the band's edge. Such a limit can therefore be too hopeful, by up to about 1 eV."]}, "run_times": {"this_property": ["Our DFT code, r²SCAN single point (16 atoms, 48 k-points): 11 s on 4 vCPUs (AMD EPYC).", "Our DFT code, HSE06 single point with band energies (16 atoms, 54 k-points, bands at 1 k-point): 48 s on 16 vCPUs (AMD EPYC).", "Our DFT code, r²SCAN single point with band energies (16 atoms, 108 k-points, bands at 4 k-points): 14 s on 4 vCPUs (AMD EPYC).", "Our DFT code, r²SCAN DFPT Γ-point phonons, permittivity and Born charges with their ground state (16 atoms, 96 k-points, further k-points of its own for the field's response): 77 s on 16 vCPUs (AMD EPYC).", "pydefect, finite-size charge corrections, 120 runs: 2 to 3 s each on 4 vCPUs (AMD EPYC), summing to 4.5 min.", "Our DFT code, r²SCAN DFPT permittivity and Born charges with their ground state (16 atoms, 96 k-points, further k-points of its own for the field's response): 46 s on 16 vCPUs (AMD EPYC).", "Our DFT code, RPA@r²SCAN dielectric matrix at one q-point with its ground state (16 atoms, 2 k-points, 788 empty bands, 150 eV screening cutoff): 11 s on 16 vCPUs (AMD EPYC).", "Our DFT code, DD-RSH-CAM single point (16 atoms, 54 k-points): 63 s on 16 vCPUs (AMD EPYC).", "Our DFT code, DD-RSH-CAM's screened stand-in single point with band energies (16 atoms, 54 k-points, bands at 1 k-point): 64 s on 16 vCPUs (AMD EPYC).", "Its runs, timed or not, include those on the perfect crystal, and any on an element, but not those behind its hull of competing phases."]}}